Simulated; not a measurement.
{"formula": "AuH3SBr3", "space_group": "Pc", "property": "plasma frequency and Fermi velocity", "method": {"name": "r²SCAN+rVV10", "program": "The DFT code and BoltzTraP2 26.3.1", "known_error": "In our tests on 28 metals, its plasma frequencies missed the measured ones by 13% in the median and were mostly too high, most of all in the magnets Fe and FeSn, at 1.7 and 2.6 times the measured."}, "notes": ["BoltzTraP2 interpolated the bands from 501 irreducible k-points. The sums over the Fermi surface are at 300 K, without spin–orbit coupling. The plasma frequency is Drude's, unscreened. All electrons are taken to have one mean free path λ, which isn't calculated. Correlations that make electrons heavier are left out."], "caution": "Some of these results are doubtful; see the notes after them.", "structure": {"cell": {"a": 5.255, "b": 7.707, "c": 8.046, "beta": 94.18}, "sites": [["Au", "2a", 0, 0.2499, 0], ["H", "2a", 0.3132, 0.1522, 0.4209], ["H", "2a", 0.3256, 0.3573, 0.5784], ["H", "2a", 0.5833, 0.162, 0.6117], ["S", "2a", 0.4967, 0.2681, 0.4844], ["Br", "2a", 0.0251, 0.492, 0.2016], ["Br", "2a", 0.4998, 0.2448, 0.9981], ["Br", "2a", 0.9736, -0.0076, 0.2989]], "relaxed_in": "r²SCAN+rVV10", "starting_structure": "a calculated one from the Alexandria database"}, "values": {"plasma_frequency_eV": 2.92, "rms_fermi_velocity_1e5_m_per_s": 10.2, "resistivity_times_mean_free_path_1e-16_ohm_m2": 59.0, "lowest_plasma_frequency_eV": 0.58, "highest_plasma_frequency_eV": 4.99, "resistivity_times_mean_free_path_along_best_axis_1e-16_ohm_m2": 20.2, "resistivity_times_mean_free_path_along_worst_axis_1e-16_ohm_m2": null}, "ground_state": {"method": "r²SCAN+rVV10", "program": "dft", "energy_above_hull_meV_per_atom": 0, "magnetic_order": "none"}, "notes_on_the_results": {"notes": ["The plasma frequency is 4.99 eV along a, 0.59 along b and 0.58 normal to the ab plane, with a root mean square of 2.92. On their own k-mesh, these sums have 0.063 states per eV and atom at the Fermi level.", "The resistivity times λ is 20.2 × 10⁻¹⁶ Ω m² along a, 1300 along b and 1400 normal to the ab plane, with a harmonic mean of 59.0. A product of over 999 isn't given as a value, since it is only rough, and the k-mesh's noise can make it far too low.", "Its free electrons move almost only along one direction. Such a metal often opens a gap by a Peierls distortion, which needs a larger cell or less symmetry than the relaxation allows.", "The remaining notes are on the crystal's structure and ground state.", "The crystal's relaxation moved far from the starting structure."]}, "run_times": {"this_property": ["r²SCAN+rVV10 single point with band energies, 5 runs (16 atoms, 144 k-points): from 24 s (bands at 72 k-points) to 62 s (bands at 193 k-points) on 16 vCPUs (Intel Xeon), summing to 3.6 min.", "BoltzTraP2, band interpolation and Boltzmann transport, 3 runs (16 atoms, 2 bands): from 1 s (72 irreducible k-points) to 2 s (501 irreducible k-points) on 4 vCPUs (AMD EPYC), summing to 4 s.", "Together these used 58 vCPU-minutes."]}}